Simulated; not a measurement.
{"formula": "CaRhAs", "space_group": "P2_13", "property": "orbital make-up of the electronic states", "method": {"name": "r²SCAN, with Löwdin's projections of the states", "program": "our DFT code", "known_error": "In our tests on 61 crystals, our DFT code and VASP agreed within 0.05 eV on a centre and 1 point on a share nine times in ten, but another choice of orbitals often changes a share by 10 to 60% of itself, and typically moves a centre by 0.1 eV, or by 0.3 for an early metal's d and 0.7 for a metal's p."}, "notes": ["Our DFT code projects the states on free atoms' orbitals, made orthogonal by Löwdin's method, and our own script averages over energy, so counts and shares are approximate.", "A shell's centre is the mean energy of the middle 80% of its filled states, over all its element's atoms, and its marks are the means around their 10% and 90% points. Its count includes its share of the bonds, so a formally empty shell has one too.", "Energies are from the Fermi level, and states are counted down to −12 eV, or −17 for As 4s and As 4p. A shell may have gaps between its marks, so its centre is a mean and needn't be a level. Weight in a distant band can pull a mark far out, and the centre too.", "Densities of states are of both spins, and are converged to about 5%, except beside narrow peaks and in dips. Those at the Fermi level are averaged over about 0.1 eV, so beside a steep edge they take in its tail.", "The rest of the states lies in shells that aren't named, such as most elements' outer s, or in no orbital, as between the atoms. Most metals' empty p shells aren't projected on, so their neighbours' counts and shares take in part of that weight.", "The empty d shell of Ca is projected on for the shares, and not for the counts.", "The d shell of Ca is wide enough to take in part of the neighbours' states, so its weight at the Fermi level can be too high."], "caution": "The crystal's structure or ground state is in some doubt; see the notes after the results.", "structure": {"cell": {"a": 6.363}, "sites": [["Ca", "4a", 0.112, 0.112, 0.112], ["Rh", "4a", 0.4204, 0.4204, 0.4204], ["As", "4a", 0.8212, 0.8212, 0.8212]], "relaxed_in": "r²SCAN", "starting_structure": "a calculated one from the Alexandria database"}, "values": {"filled_shells": {"Rh 4d": {"electrons_per_atom": 8.6, "centre_eV": -2.46, "lower_mark_eV": -4.7, "upper_mark_eV": -1.0}, "As 4s": {"electrons_per_atom": 1.6, "centre_eV": -11.59, "lower_mark_eV": -12.0, "upper_mark_eV": -8.2}, "As 4p": {"electrons_per_atom": 3.9, "centre_eV": -3.71, "lower_mark_eV": -5.1, "upper_mark_eV": -0.8}}, "states_at_the_fermi_level_per_eV_per_atom": 0.23, "mean_states_per_eV_per_atom_in_ranges_from_the_fermi_level": {"−1.5 to 0 eV": 0.71, "−0.3 to 0 eV": 0.28, "0 to 0.3 eV": 0.22, "0 to 1.5 eV": 0.36}, "shares_at_the_fermi_level_percent": {"Rh 4d": 38, "As 4p": 30, "Ca 3d": 20, "As 4s": 2, "the rest": 9}, "states_at_the_fermi_level_per_eV_per_atom_of_its_element": {"Ca 3d": 0.14, "Rh 4d": 0.26, "As 4s": 0.012, "As 4p": 0.21}}, "ground_state": {"method": "r²SCAN", "program": "our DFT code", "energy_above_hull_meV_per_atom": 53, "magnetic_order": "none"}, "notes_on_the_results": {"notes": ["Within 1.5 eV of the Fermi level the density of states, per eV and atom and averaged over about 0.1 eV, is highest (1.41) at the lower end of that range. Within 1.5 eV of the Fermi level it is lowest (0.14) at +0.90 eV.", "The remaining notes are on the crystal's structure and ground state.", "Another structure of this formula, one from Alexandria in space group P-62m, lies 40 meV per atom below the crystal."]}, "run_times": {"this_property": ["Our DFT code, r²SCAN single point with density of states, 2 runs (12 atoms, 6×6×6 k-mesh, 11×11×11 k-mesh for the density of states): 29 to 42 s each on 16 vCPUs (Intel Xeon).", "Of these, the runs added for the analysis of the shells (methods run: r²SCAN) used 7.7 vCPU-minutes.", "Of these, the runs added for the analysis of the Fermi level (methods run: r²SCAN) used 11 vCPU-minutes.", "A calculation may also rest on runs that weren't added for it."]}}